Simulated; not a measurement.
{"formula": "Mo0.5Cr1.5B", "space_group": "I4/mcm", "property": "random alloy", "of": {"alloy": "(Mo1-xCrx)2B", "x": 0.75}, "method": {"name": "r²SCAN on a special quasirandom cell of 48 atoms, at 0 K and without the entropy of mixing", "program": "The DFT code, and icet 4.0 for the arrangement", "known_error": "We have no test on such alloys, and in our tests on eight alloys of two metals, the mixing energy missed the measured or fitted one by 17 meV per atom on average, and by 48 in Cu–Au."}, "notes": ["Neither end member was found to have moments, and the cell was calculated without spin.", "The formation energy is relative to antiferromagnetic bcc Cr, bcc Mo and α-rhombohedral B.", "r²SCAN puts the magnetic metals Cr, Fe and Co too low in energy beside many of their compounds, so one that has been made can seem unstable, most of all where that element is among its competing phases. In our tests, the formation energies of CoSb, Co₂P, Zr₂Co, HfCo₂, FeGe, FeSi and Cr₃Si lay about 0.1 to 0.2 eV per atom above measured ones, but those of Pt's alloys with Cr or Fe (CrPt₃, FePt, FePt₃ and Fe₃Pt) lay about as far below."], "structure": {"cell": {"a": 5.234, "c": 4.391}, "sites": [[{"Mo": 0.25, "Cr": 0.75}, "8h", 0.1675, 0.6675, 0], ["B", "4a", 0, 0, 0.25]], "relaxed_in": "r²SCAN", "starting_structure": "one between the relaxed Mo2B and Cr2B, both begun in the structure of Mo2B, which is a measured one from the Crystallography Open Database"}, "values": {"mixing_energy_meV_per_atom": 52.0, "interaction_parameter_eV_per_shared_site": 0.416, "formation_energy_eV_per_atom": -0.192, "density_g_per_cm3": 7.55, "volume_Å3_per_atom": 10.02, "volume_above_vegards_law_percent": 1.2}, "ground_state": {"method": "r²SCAN", "program": "dft", "energy_above_hull_meV_per_atom": 127}, "notes_on_the_results": {"notes": ["By a learned potential, Mo2B would distort in this structure and gain 10 meV per atom. Its energy and volume leave that out, while the alloy's cell was free to distort, so the mixing energy may be too low, and the departure from Vegard's law may be the distortion's.", "By a learned potential, Cr2B would distort in this structure and gain 5 meV per atom. Its energy and volume leave that out, while the alloy's cell was free to distort, so the mixing energy may be too low, and the departure from Vegard's law may be the distortion's.", "Among measured and predicted phases the hull is of Mo2CrB2 (P4/mbm), CrB (I4_1/amd) and Cr, and lies 75 meV per atom below the end members in this structure, from which the mixing energy is taken.", "The mixing energy takes the end members on the cell's own k-points, and would be 52.1 meV per atom with them on their usual meshes. In our tests on small cells of metals, the k-points left errors of up to 4 meV per atom in the mixing energy.", "The structure is the supercell's average, in Mo2B's symmetry, and the atoms lie up to 0.26 Å from its sites. A learned potential took the relaxation's first steps, and DFT finished it."]}, "run_times": {"this_property": ["r²SCAN single point, 11 runs: from 4 s (6 atoms, 8×8×8 k-mesh, light settings) to 12 s (12 atoms, 256 k-points, spin-polarised, light settings) on 4 vCPUs (AMD EPYC), summing to 82 s.", "r²SCAN relaxation (6 atoms, 8×8×8 k-mesh, 5 steps): 7 s on 4 vCPUs (AMD EPYC).", "r²SCAN relaxation (6 atoms, 11×11×11 k-mesh, 4 steps): 6 s on 16 vCPUs (AMD EPYC).", "r²SCAN single point with band energies (6 atoms, 9×9×9 k-mesh, bands at 248 k-points): 8 s on 4 vCPUs (AMD EPYC).", "The learned potential PET-OMat, first guess at the structure, which DFT may not use (6 atoms): 9 s on 4 vCPUs (AMD EPYC).", "r²SCAN single point, 20 runs: from 4 s (6 atoms, 720 k-points, light settings) to 18 s (6 atoms, 8×8×8 k-mesh, spin-polarised, light settings) on 4 vCPUs, summing to 3.7 min.", "r²SCAN single point (48 atoms, 6×6×6 k-mesh): 3.9 min on 16 vCPUs (Intel Xeon).", "r²SCAN relaxation, 2 runs (6 atoms, 9×9×9 k-mesh): 8 s (4 steps) and 12 s (8 steps) on 4 vCPUs.", "r²SCAN relaxation, 5 runs: from 13 s (12 atoms, 300 k-points, spin-polarised, 9 steps) to 6.5 min (48 atoms, 5×5×5 k-mesh, 7 steps) on 16 vCPUs (Intel Xeon), summing to 8.2 min.", "r²SCAN single point with band energies (6 atoms, 768 k-points, bands at 349 k-points): 17 s on 4 vCPUs (Intel Xeon).", "The learned potential PET-MAD, relaxations of the shaken end members, with the choice of their supercell (48 atoms): 46 s on 4 vCPUs (AMD EPYC).", "icet and the learned potential PET-MAD, search for a special quasirandom structure, and its relaxation to start DFT from (48 atoms): 27 s on 4 vCPUs (Intel Xeon).", "Together these used 3.7 vCPU-hours.", "Its runs, timed or not, include those on its pure end members."]}}